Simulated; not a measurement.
{"formula": "Cr2AmF12", "space_group": "P-1", "property": "effective masses", "method": {"name": "r²SCAN+U+rVV10 without spin–orbit coupling or phonons, as the bare bands' conductivity masses, averaged over each edge's carriers at 300 K", "program": "The DFT code and BoltzTraP2 26.3.1"}, "notes": ["A carrier's mass is the harmonic mean over directions.", "The distance to the next band is the least at one k-point, among the states within 0.1 eV of the edge.", "A density-of-states mass is that of one band with both spins which would hold as many carriers.", "The moments are held in their order, which a real crystal may have lost at 300 K. Another order, even of nearly the same energy, can halve or double a heavy mass.", "Values are capped at 50 mₑ. A heavier mass is only rough, and the interpolation's noise can make it far too light.", "These masses can depend strongly on the U, and with the same U two codes differed by a quarter in one of our tests. Real carriers in such a crystal may hop as small polarons, which are left out.", "In reality an actinide's 5f bands are much changed by spin–orbit coupling and by correlation, which are left out, so the figures for any edge that is made of them are only a rough guide.", "Coordinates of k are in the reciprocal axes of the conventional cell.", "The remaining notes are on the crystal's structure and ground state.", "Nearly all the compounds of Am from which the hull is built are copies of like elements' compounds, so a missing competing phase is likelier than usual.", "A partly filled 5f shell has several states in r²SCAN, and a calculation can end in one that is up to 0.1 eV per atom above the lowest, with another gap and another ranking of the magnetic orders. In our tests against measurement, r²SCAN bound trivalent americium too weakly, by about 0.8 eV for each Am atom, and tetravalent by 0.4. So it can make americium divalent where it really isn't.", "The ground state's moments on americium are the spins alone, without the orbital moments that spin–orbit coupling brings. In trivalent americium, the usual kind, the orbital moment cancels the spin, so americium may really have no moment.", "r²SCAN puts the filled 5f levels of americium too high and the empty ones too low, so the real gap may be much wider than r²SCAN's, as it was by 1.5 to 2 eV in our tests of three dioxides.", "r²SCAN+U+rVV10 can choose the wrong magnetic order, or give one to a crystal that really has none."], "caution": "Some of these results are doubtful; see the notes after them.", "structure": {"cell": {"a": 4.975, "b": 5.771, "c": 8.242, "alpha": 98.73, "beta": 86.5, "gamma": 123.84}, "sites": [["Cr", "2i", 0.2049, 0.4718, 0.726], ["Am", "1a", 0, 0, 0], ["F", "2i", 0.0651, 0.7302, 0.4356], ["F", "2i", -0.1334, 0.2341, 0.8791], ["F", "2i", 0.0638, 0.7029, 0.7983], ["F", "2i", 0.3076, 0.2273, 0.7607], ["F", "2i", 0.4945, 0.3104, 0.0782], ["F", "2i", 0.5216, 0.6971, 0.6124]], "relaxed_in": "r²SCAN+U+rVV10 (U = 1 eV on Cr)", "starting_structure": "a guess, made by putting other elements into another crystal's structure, with its cell estimated from like compounds, by learned potentials and a fit to DFT's volumes"}, "values": {"electron_mass_mₑ": "over 50", "electron_masses_by_direction_mₑ": {"at 9° from a": 48, "at 10° from the normal to the ac plane": "over 50", "at 5° from the normal to the ab plane": "over 50"}, "electron_mass_within_layers_mₑ": "over 50", "electron_density_of_states_mass_mₑ": 18, "effective_density_of_conduction_states_at_300_K_per_cm3": 1.9e+21, "conduction_bottom_at": "zone-boundary point k = (0.5, −0.5, 0)", "distance_to_the_next_conduction_band_of_its_spin_eV": 0.4, "distance_to_the_conduction_bottom_of_the_other_spin_eV": 2.05, "hole_mass_mₑ": 7.9, "hole_masses_by_direction_mₑ": {"at 17° from [111]": 4.6, "at 10° from [11−1]": 8.6, "at 9° from [1−10]": 22}, "hole_mass_within_layers_mₑ": 9.3, "hole_density_of_states_mass_mₑ": 5.3, "effective_density_of_valence_states_at_300_K_per_cm3": 3e+20, "valence_top_at": "zone-boundary point k = (0, 0.5, 0)", "distance_to_the_next_valence_band_of_its_spin_eV": 0.03, "distance_to_the_valence_top_of_the_other_spin_eV": 1.65}, "ground_state": {"method": "r²SCAN+U+rVV10", "program": "dft", "energy_above_hull_meV_per_atom": 45, "magnetic_order": "ferromagnetic", "kind_of_order_is_decided_in_this_method": false}, "notes_on_the_results": {"notes": ["Electrons, whose edge lies at the zone-boundary point k = (0.5, −0.5, 0): 47.8 mₑ at 9° from a, 120 at 10° from the normal to the ac plane and 470 at 5° from the normal to the ab plane, with a harmonic mean of 95. Within the layers the mass runs from 47.8 mₑ at 9° from a to 120 at 12° from the normal to the ac plane, with a harmonic mean of 68, or 48.9 with the heavier counted as 50. Their density-of-states mass, that of one band with both spins which would hold as many carriers as all their valleys do, is 17.7 mₑ. At the edge's own wavevector, the next band of its spin lies 0.46 eV higher. Among the states within 0.1 eV of the edge, that vertical distance falls to about 0.40 eV. The other spin's edge lies about 2.05 eV higher.", "HSE06 puts the conduction bottom at zone-boundary point k = (0.5, 0, 0), so the electrons' masses may differ from these.", "The gap of these bands, 0.28 eV, is well under HSE06's, 1.85, so their edges may be other states than the real ones, or have other shapes.", "The real crystal may be a metal, without these band edges.", "The remaining notes are on the crystal's structure and ground state.", "The crystal's relaxation moved far from the starting structure.", "The magnetic order is undecided, since the lowest states are too close to rank with confidence.", "The gap depends on the order: in r²SCAN+U+rVV10 and on the same k-points, another state, with opposed spins and no net moment, has a gap that is 0.08 eV wider."], "on_the_method": {"known_error": "We have no test on magnets or on bands as narrow as its electrons' and holes', whose masses depend strongly on the functional and the U, and whose real carriers often hop as small polarons."}}, "run_times": {"this_property": ["r²SCAN+U+rVV10 single point with band energies, 6 runs (15 atoms, 224 k-points, spin-polarised): from 41 s (bands at 87 k-points) to 93 s (bands at 141 k-points) on 16 vCPUs, summing to 5.6 min.", "BoltzTraP2, band interpolation and Boltzmann transport (15 atoms, 6 bands, 487 irreducible k-points): 9 s on 4 vCPUs (Intel Xeon).", "Together these used 90 vCPU-minutes."]}}